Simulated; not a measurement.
{"formula": "ScCo2Si3", "space_group": "C2/m", "property": "relaxed structure and formation energy", "method": {"name": "r²SCAN", "program": "dft", "known_error": "On alloys and other crystals with few anions or none in our tests, it missed measured formation enthalpies by 0.05 eV per atom and volumes by 1.5% on average. Its competing phases and elements may have used any of our builds. Put on one zero, their energies agreed within 0.13 meV per atom in nine of ten, but about one magnetic run in fifty ended in another state."}, "notes": ["A learned potential took the relaxation's first steps, and DFT finished it. No distortion of lower symmetry was looked for, except any that an order of spins or orbitals brings, so the crystal may be unstable against one.", "The hull is built from a list of measured and predicted phases of these elements, in the same method. Most of those were relaxed by a learned potential and then loosely by DFT, which in a few left the potential's cell as it was.", "In our tests the cohesive energies of 22 transition metals missed by 0.4 eV per atom on average, and a compound carries its elements' errors in proportion.", "The states at the Fermi level are averaged over about 0.1 eV.", "A label such as Sc1 counts that element's sites, in the structure's order.", "The formation energy is relative to hcp Sc (ferromagnetic in r²SCAN, unlike the real metal; the moments lower that metal by about 40 meV per Sc atom), ferromagnetic fcc Co (lower in r²SCAN than its usual form) and diamond Si.", "r²SCAN puts the magnetic metals Cr, Fe and Co too low in energy beside many of their compounds, so one that has been made can seem unstable, most of all where that element is among its competing phases. In our tests, the formation energies of CoSb, Co₂P, Zr₂Co, HfCo₂, FeGe, FeSi and Cr₃Si lay about 0.1 to 0.2 eV per atom above measured ones, but those of Pt's alloys with Cr or Fe (CrPt₃, FePt, FePt₃ and Fe₃Pt) lay about as far below."], "values": {"formation_energy_eV_per_atom": -0.591, "energy_above_hull_meV_per_atom": 54, "cohesive_energy_eV_per_atom": 5.17, "band_gap_eV": 0.0, "states_at_fermi_level_per_eV_per_atom": 0.28, "unenhanced_sommerfeld_coefficient_mJ_per_K2_per_mol_of_atoms": 0.65, "density_g_per_cm3": 5.19, "volume_Å3_per_atom": 13.16, "magnetic_order": "none", "dimensions_of_bonding": 3, "is_polar": false, "nearest_neighbours_Å": {"Co–Si": 2.2, "Sc–Si": 2.76, "Sc–Co": 2.81}, "neighbours": {"Sc1": "6 Co (4 at 2.81 and 2 at 3.02 Å), 10 Si (4 at 2.98, 4 at 2.99 and 2 at 3.13 Å) and 2 Sc at 3.65 Å", "Sc2": "10 Si at 2.76 to 3.44 Å, 7 Co at 2.93 to 3.36 Å and 2 Sc at 3.65 Å [1 more Co at 3.63 Å]", "Co1": "6 Si (1 at 2.26, 4 at 2.38 and 1 at 2.49 Å), 2 Co at 2.85 Å and 3 Sc (1 at 3.02 and 2 at 3.12 Å)", "Co2": "7 Si at 2.24 to 2.37 Å, 1 Co at 2.52 Å and 2 Sc at 2.93 Å", "Co3": "5 Si at 2.20 to 2.34 Å, 1 Co at 2.52 Å and 4 Sc (2 at 2.81 and 2 at 2.96 Å)", "Si1": "4 Co at 2.34 Å, 4 Si at 2.45 Å and 4 Sc at 3.07 Å", "Si2": "4 Co (2 at 2.20 and 2 at 2.30 Å), 3 Si (2 at 2.45 and 1 at 2.57 Å) and 3 Sc (1 at 2.90, 1 at 3.02 and 1 at 3.13 Å) [2 more Si at 2.89 Å]", "Si3": "4 Co (1 at 2.24, 2 at 2.37 and 1 at 2.49 Å), 3 Si (2 at 2.56 and 1 at 2.57 Å) and 2 Sc at 2.80 Å", "Si4": "4 Co (1 at 2.22, 1 at 2.26 and 2 at 2.38 Å), 1 Si at 2.35 Å and 4 Sc (2 at 2.76 and 2 at 2.99 Å)", "Si5": "4 Co (1 at 2.26, 1 at 2.31 and 2 at 2.38 Å), 3 Si (1 at 2.35 and 2 at 2.56 Å) and 3 Sc (2 at 2.98 and 1 at 3.09 Å) [2 more Si at 2.89 Å]"}, "lowest_mixture_of_other_formulas": [{"formula": "Sc2Co3Si5", "space_group": "C2/c", "share_of_atoms": 0.833, "formation_energy_eV_per_atom": -0.679, "structure_is_from": "the Materials Project"}, {"formula": "CoSi", "space_group": "P2_13", "share_of_atoms": 0.167, "formation_energy_eV_per_atom": -0.479, "structure_is_from": "the Materials Project"}], "energy_above_that_mixture_meV_per_atom": 54}, "structure": {"cell": {"a": 14.921, "b": 3.654, "c": 8.958, "beta": 103.96}, "sites": [["Sc", "2a", 0, 0, 0], ["Sc", "4i", 0.1467, 0, 0.6987], ["Co", "4i", 0.2088, 0, 0.0855], ["Co", "4i", 0.3552, 0, 0.5579], ["Co", "4i", 0.4955, 0, 0.2369], ["Si", "2d", 0, 0.5, 0.5], ["Si", "4i", 0.053, 0, 0.3599], ["Si", "4i", 0.2262, 0, 0.3686], ["Si", "4i", 0.3581, 0, 0.0729], ["Si", "4i", 0.3595, 0, 0.8113]], "relaxed_in": "r²SCAN", "before_relaxation": {"source": "a calculated one from the Alexandria database", "space_group": "C2/m", "cell": {"a": 14.979, "b": 3.69, "c": 9.015, "beta": 103.65}, "sites": [["Sc", "2a", 0, 0, 0], ["Sc", "4i", 0.1473, 0, 0.6988], ["Co", "4i", 0.2081, 0, 0.0844], ["Co", "4i", 0.3542, 0, 0.5578], ["Co", "4i", 0.495, 0, 0.2371], ["Si", "2d", 0, 0.5, 0.5], ["Si", "4i", 0.0529, 0, 0.3588], ["Si", "4i", 0.2264, 0, 0.3659], ["Si", "4i", 0.3582, 0, 0.0743], ["Si", "4i", 0.36, 0, 0.813]]}}, "notes_on_the_results": {"notes": ["Another structure of this formula, one built by analogy in space group I4/mmm, lies 33 meV per atom above the crystal.", "No lower state came from starting with parallel or opposed spins."]}, "run_times": {"relaxation_and_ground_state": ["The learned potential PET-OMat, first guess at the structure, which DFT may not use (18 atoms): 9 s on 4 vCPUs (AMD EPYC).", "r²SCAN single point (18 atoms, 36 k-points, spin-polarised): 26 s on 4 vCPUs (Intel Xeon).", "r²SCAN single point, 17 runs: from 8 s (18 atoms, 160 k-points, light settings) to 53 s (36 atoms, 72 k-points, spin-polarised, light settings) on 16 vCPUs (Intel Xeon), summing to 8.1 min.", "r²SCAN relaxation (18 atoms, 200 k-points, 5 steps): 33 s on 16 vCPUs (Intel Xeon).", "r²SCAN single point with band energies (18 atoms, 240 k-points, bands at 282 k-points): 69 s on 16 vCPUs (Intel Xeon).", "Together these used 2.7 vCPU-hours."]}}